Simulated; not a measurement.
{"formula": "Cs2KRh(CN)6", "space_group": "P2_1/c", "property": "Seebeck coefficient against doping and temperature", "of": {"carriers": "holes"}, "method": {"name": "Boltzmann equation at a constant relaxation time, on r²SCAN's bands with spin–orbit coupling", "program": "The DFT code and BoltzTraP2 26.3.1", "known_error": "In our only tests with gaps over 1 eV in r²SCAN, on three oxides and TiCoSb, whose gaps reach 2.2 eV, it fell short of all 14 measured coefficients, typically by a third. Our checks add no k-points between the lines that a note describes, so a value can occasionally be off by several times what they show, above all where many bands cross near an edge, as in a supercell."}, "notes": ["Each mass is that of one parabolic band with as many holes and the same conductivity or Seebeck coefficient.", "The values without an axis are for grains of all orientations side by side. In so low a symmetry the axes are the conductivity's principal ones, which are found anew at each doping and temperature.", "While one sign of carrier conducts, the coefficient depends on how the relaxation time changes with energy, and not on its length. The second set of values has scattering in proportion to the density of states, which in doped crystals missed measurements by more, nearly always falling short, and sometimes had the wrong sign.", "Doping only moves the Fermi level in the static crystal's bands, which is crude at 10²¹ per cm³. Phonon drag and polarons are left out, and whether the crystal can be so doped or so heated isn't calculated.", "The remaining notes are on the crystal's structure and ground state.", "The gap in r²SCAN is typically 20 to 30% too narrow, by our tests."], "caution": "Some of these results are doubtful; see the notes after them.", "values": {"net_doping_per_cm3": [1e+18, 1e+19, 1e+20, 1e+21], "seebeck_coefficient_microvolt_per_K": {"300 K": [760, 562, 362, 154], "600 K": [796, 598, 399, 198], "900 K": [826, 627, 429, 230]}, "seebeck_coefficient_with_scattering_by_density_of_states_microvolt_per_K": {"300 K": [782, 583, 384, 179], "600 K": [818, 620, 421, 221], "900 K": [848, 649, 451, 252]}, "seebeck_coefficient_by_axis_microvolt_per_K": {"best conducting": {"300 K": [756, 558, 358, 150], "600 K": [790, 592, 393, 192], "900 K": [819, 620, 422, 223]}, "second": {"300 K": [765, 567, 367, 158], "600 K": [795, 597, 398, 196], "900 K": [824, 626, 427, 228]}, "third": {"300 K": [762, 564, 364, 157], "600 K": [809, 611, 412, 214], "900 K": [840, 642, 443, 245]}}, "conductivity_over_relaxation_time_1e18_per_ohm_m_s": {"300 K": [0.00034, 0.0034, 0.033, 0.29], "600 K": [0.0002, 0.002, 0.02, 0.18], "900 K": [0.00015, 0.0015, 0.015, 0.14]}, "conductivity_over_relaxation_time_by_axis_1e18_per_ohm_m_s": {"best conducting": {"300 K": [0.00049, 0.0048, 0.048, 0.42], "600 K": [0.00028, 0.0028, 0.027, 0.25], "900 K": [0.0002, 0.002, 0.02, 0.18]}, "second": {"300 K": [0.00031, 0.0031, 0.03, 0.27], "600 K": [0.00018, 0.0018, 0.018, 0.16], "900 K": [0.00014, 0.0014, 0.014, 0.13]}, "third": {"300 K": [0.00022, 0.0022, 0.022, 0.19], "600 K": [0.00014, 0.0014, 0.014, 0.13], "900 K": [0.00011, 0.0011, 0.011, 0.11]}}, "fermi_level_below_the_valence_band_top_eV": {"300 K": [-0.2, -0.14, -0.08, -0.02], "600 K": [-0.43, -0.31, -0.19, -0.06], "900 K": [-0.66, -0.49, -0.31, -0.12]}, "conductivity_mass_in_electron_masses": {"300 K": [83, 83, 85, 96], "600 K": [140, 140, 140, 160], "900 K": [190, 190, 190, 200]}, "seebeck_mass_in_electron_masses": {"300 K": [7.9, 7.9, 7.8, 6.3], "600 K": [5.2, 5.2, 5.2, 4.7], "900 K": [4.4, 4.4, 4.3, 4.1]}, "highest_power_factor_over_relaxation_time_1e10_W_per_m_K2_s": {"300 K": 0.76, "600 K": 0.7, "900 K": 0.74}, "doping_at_that_power_factor_per_cm3": {"300 K": 6e+20, "600 K": 1e+21, "900 K": 1e+21}, "seebeck_coefficient_at_that_power_factor_microvolt_per_K": {"300 K": 201, "600 K": 198, "900 K": 230}, "gap_of_these_bands_eV": 5.77}, "structure": {"cell": {"a": 7.743, "b": 8.266, "c": 13.511, "beta": 124.11}, "sites": [["Cs", "4e", 0.2218, 0.0742, 0.7473], ["K", "2a", 0, 0, 0], ["Rh", "2d", 0.5, 0, 0.5], ["C", "4e", 0.2539, 0.1312, 0.4653], ["C", "4e", 0.3272, 0.7021, 0.955], ["C", "4e", 0.41, 0.0261, 0.3299], ["N", "4e", 0.1084, 0.2056, 0.4426], ["N", "4e", 0.2241, 0.6824, 0.4276], ["N", "4e", 0.3589, 0.0448, 0.2317]], "relaxed_in": "r²SCAN", "starting_structure": "a calculated one from the Open Quantum Materials Database"}, "ground_state": {"method": "r²SCAN", "program": "dft", "energy_above_hull_meV_per_atom": 1, "magnetic_order": "none"}, "notes_on_the_results": {"notes": ["The holes are so heavy that they may hop rather than move in bands, which the calculation assumes.", "The bands have a gap of 5.77 eV, against a gap of 5.83 eV without spin–orbit coupling.", "Within 0.3 eV of their top, the valence bands have maxima at the zone-boundary point k = (0.5, 0.5, −0.5) (one valley, shared by 2 bands), at the zone-boundary point k = (0.5, 0.5, −0.5) (one valley, 0.12 eV lower), at the zone-boundary point k = (0.5, 0, 0) (one valley, 0.15 eV lower), at the zone-boundary point k = (0.5, 0, 0) (one valley, 0.18 eV lower) and further off at other points. Here k is in the reciprocal axes of the conventional cell. Valleys with a barrier of under 15 meV between them count as one. Where two bands cross, the interpolation can make the crossing look like a valley.", "The sums count the calculated bands' states within 1.2 eV of the band edges, with BoltzTraP2's limit on the Fermi function's argument (fd._FD_XMAX) set to 60. For the second set, our script finds the mean squared velocity at each energy in bins of 0.005 meV, on up to eight randomly shifted k-meshes.", "BoltzTraP2 interpolated the bands from 164 k-points that symmetry leaves distinct, and misses further points near the edges by about 1 meV. The crystal's lattice planes lie up to 11.2 Å apart, so each k-point near a band edge was put on a line of 16 across the zone, at right angles to those planes. As a check, the sums were repeated with lines of half as many, and with a Fourier series that is smoother from one line to the next, each time with other random shifts. That changes the given tables of Seebeck coefficients and conductivities by 5% or less, with a coefficient's size taken as at least 86 μV/K and at most 500.", "The highest power factor is sought among the dopings of 10¹⁷ to 10²¹ per cm³ that give the coefficient the carriers' own sign, and leave the Fermi level within 0.5 eV of the gap. At 600 and 900 K it is still rising at one of those limits."]}, "run_times": {"this_property": ["r²SCAN+SOC single point with band energies, 2 runs (32 atoms, 18 k-points): 51 s (bands at 22 k-points) and 57 s (bands at 28 k-points) on 16 vCPUs (Intel Xeon).", "r²SCAN+SOC single point with band energies (32 atoms, 18 k-points, bands at 148 k-points): 6.0 min on 16 vCPUs (Intel Xeon).", "BoltzTraP2, band interpolation and Boltzmann transport, 3 runs (32 atoms, 27 bands): from 13 s (84 irreducible k-points) to 16 s (164 irreducible k-points) on 4 vCPUs (AMD EPYC), summing to 44 s.", "BoltzTraP2, band interpolation and search for valleys (32 atoms, 27 bands, 22 irreducible k-points): 2 s on 4 vCPUs (Intel Xeon).", "Together these used 2.1 vCPU-hours."]}}